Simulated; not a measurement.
{"formula": "Cs3Sb2Br9", "space_group": "P-3m1", "property": "relaxed structure and ground state", "method": {"name": "r²SCAN", "program": "dft", "spin_orbit_shift_from": {"band gap": "r²SCAN+SOC", "formation energy": "r²SCAN+SOC"}, "in_general": "The crystal is relaxed with density functional theory in a plane-wave PAW code, using r²SCAN, a meta-GGA functional, with spin. DFT starts from a learned potential's guess (PET-MAD or PET-OMat) where that lies near the starting structure, and from the starting structure too where the guess goes far. A few collinear magnetic orders are tried wherever a moment survives, and the relaxation keeps the starting symmetry unless such an order lowers it. All this is at 0 K, for perfectly ordered crystals, without zero-point energy, spin–orbit coupling, a Hubbard U or long-range dispersion forces."}, "values": {"volume_Å3_per_atom": 38.59, "density_g_per_cm3": 4.18, "formation_energy_eV_per_atom": -1.351, "cohesive_energy_eV_per_atom": 2.72, "band_gap_eV": 2.14, "least_direct_gap_eV": 2.14, "formation_energy_with_spin_orbit_eV_per_atom": -1.344, "band_gap_with_spin_orbit_eV": 1.96, "magnetic_order": "none"}, "structure": {"cell": {"a": 7.981, "c": 9.794}, "sites": [["Cs", "1a", 0, 0, 0], ["Cs", "2d", "1/3", "2/3", 0.3297], ["Sb", "2d", "1/3", "2/3", 0.8117], ["Br", "3e", 0.5, 0, 0], ["Br", "6i", 0.1713, 0.8287, 0.6633]], "relaxed_in": "r²SCAN", "starting_structure": "a measured one from the Crystallography Open Database", "before_relaxation": {"space_group": "P-3m1", "cell": {"a": 7.93, "c": 9.716}, "sites": [["Cs", "1a", 0, 0, 0], ["Cs", "2d", "1/3", "2/3", 0.315], ["Sb", "2d", "1/3", "2/3", 0.82], ["Br", "3e", 0.5, 0, 0], ["Br", "6i", 0.163, 0.837, 0.655]]}}, "measured": ["Measured at an unlisted temperature: a = 7.930 Å and c = 9.716 Å (Izvestiya Akademii Nauk SSSR, Neorganicheskie Materialy 29, 410, 1993; COD 1537138). The relaxed volume is 2.1% larger. In the measured cell, the relaxed fractional coordinates put every atom within 0.15 Å of its measured place."], "notes_on_the_results": {"notes": ["Relaxed Cs₃Sb₂Br₉: space group P-3m1, 14 atoms in the primitive cell, 38.59 Å³ per atom, 4.18 g/cm³", "Neighbours: Cs1 has 12 Br (6 at 3.99 and 6 at 4.06 Å) [CsBr₁₂ cuboctahedron]. Cs2 has 12 Br (3 at 3.96, 3 at 3.97 and 6 at 3.99 Å) [CsBr₁₂ cuboctahedron]. Sb has 6 Br (3 at 2.67 and 3 at 2.95 Å). Br1 has 2 Sb at 2.95 Å (180° apart) and 4 Cs (2 at 3.97 and 2 at 3.99 Å). Br2 has 1 Sb at 2.67 Å and 4 Cs (1 at 3.96, 2 at 3.99 and 1 at 4.06 Å).", "DFT ends in this structure both from the starting structure and from a learned potential's guess.", "Formation energy: −1.351 eV per atom, from bcc Cs (space group Im-3m), rhombohedral Sb (space group R-3m) and solid Br₂ (space group Cmce).", "Magnetism: no moments survive from a start with parallel spins.", "Band gap (r²SCAN): 2.14 eV, direct, at Γ.", "Band gap in r²SCAN, with spin–orbit coupling: 1.96 eV, against 2.14 eV without it. With it the least direct gap is 2.02 eV.", "In r²SCAN the coupling raises the formation energy by 0.007 eV per atom, to −1.344."]}, "run_times": {"this_calculation": ["r²SCAN single point, 3 runs (14 atoms, 18 k-points): from 5 s to 22 s (spin-polarised) on 4 vCPUs, summing to 40 s.", "r²SCAN relaxation, 3 runs (14 atoms): from 14 s (18 k-points, 5 steps) to 22 s (100 k-points, 2 steps) on 4 vCPUs, summing to 53 s.", "r²SCAN single point with band energies (14 atoms, 18 k-points, bands at 44 k-points): 8 s on 16 vCPUs (AMD EPYC).", "r²SCAN single point with band energies, 2 runs (14 atoms, 18 k-points): 7 s (bands at 12 k-points) and 9 s (bands at 21 k-points) on 4 vCPUs (AMD EPYC).", "r²SCAN+SOC single point with band energies, 2 runs (14 atoms, 18 k-points): 11 s (bands at 9 k-points) and 13 s (with a search for the band edges over many further k-points) on 16 vCPUs (AMD EPYC).", "Together these used 16 vCPU-minutes."]}}